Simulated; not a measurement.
{"formula": "Au7Zn2Al", "space_group": "C2/c", "property": "orbital make-up of the electronic states", "method": {"name": "r²SCAN, with Löwdin's projections of the states", "program": "our DFT code", "known_error": "In our tests on 61 crystals, our DFT code and VASP agreed within 0.05 eV on a centre and 1 point on a share nine times in ten, but another choice of orbitals often changes a share by 10 to 60% of itself, and typically moves a centre by 0.1 eV, or by 0.3 for an early metal's d and 0.7 for a metal's p."}, "notes": ["Our DFT code projects the states on free atoms' orbitals, made orthogonal by Löwdin's method, and our own script averages over energy, so counts and shares are approximate.", "A shell's centre is the mean energy of the middle 80% of its filled states, over all its element's atoms, and its marks are the means around their 10% and 90% points. Its count includes its share of the bonds, so a formally empty shell has one too.", "In our tests against measurement (in arXiv:1505.05245 and arXiv:2007.11150), r²SCAN put the d states of Zn and Cd 1.6 to 3.2 eV too high.", "Energies are from the Fermi level, and states are counted down to −12 eV, or −17 for Zn 3d and Al 3p. A shell may have gaps between its marks, so its centre is a mean and needn't be a level. Weight in a distant band can pull a mark far out, and the centre too.", "Densities of states are of both spins, and are converged to about 5%, except beside narrow peaks and in dips. Those at the Fermi level are averaged over about 0.1 eV, so beside a steep edge they take in its tail.", "These states are calculated without spin–orbit coupling, which would split Au 5d."], "caution": "Some of these results are doubtful; see the notes after them.", "structure": {"cell": {"a": 14.075, "b": 5.613, "c": 9.404, "beta": 116.35}, "sites": [["Au", "4e", 0, 0.1156, 0.25], ["Au", "8f", 0.0927, 0.3127, 0.569], ["Au", "8f", 0.1212, 0.185, 0.0222], ["Au", "8f", 0.1909, 0.4153, 0.3606], ["Zn", "8f", 0.2032, 0.051, 0.8227], ["Al", "4e", 0, 0.597, 0.25]], "relaxed_in": "r²SCAN", "starting_structure": "a calculated one from the Alexandria database"}, "values": {"filled_shells": {"Au 5d": {"electrons_per_atom": 9.7, "centre_eV": -4.92, "lower_mark_eV": -6.8, "upper_mark_eV": -3.2}, "Zn 3d": {"electrons_per_atom": 10.0, "centre_eV": -7.84, "lower_mark_eV": -8.1, "upper_mark_eV": -6.6}, "Al 3p": {"electrons_per_atom": 2.7, "centre_eV": -4.45, "lower_mark_eV": -8.0, "upper_mark_eV": -0.7}}, "states_at_the_fermi_level_per_eV_per_atom": 0.26, "mean_states_per_eV_per_atom_in_ranges_from_the_fermi_level": {"−1.5 to 0 eV": 0.27, "−0.3 to 0 eV": 0.26, "0 to 0.3 eV": 0.25, "0 to 1.5 eV": 0.24}, "shares_at_the_fermi_level_percent": {"Au 5d": 21, "Al 3p": 16, "the rest": 63}, "states_at_the_fermi_level_per_eV_per_atom_of_its_element": {"Au 5d": 0.076, "Zn 3d": 0.006, "Al 3p": 0.42}}, "ground_state": {"method": "r²SCAN", "program": "our DFT code", "energy_above_hull_meV_per_atom": 12, "magnetic_order": "none"}, "notes_on_the_results": {"notes": ["Within 1.5 eV of the Fermi level the density of states, per eV and atom and averaged over about 0.1 eV, is highest (0.33) at the upper end of that range. Within 1.5 eV of the Fermi level it is lowest (0.22) at +0.75 eV.", "The rest of the states lies in shells that aren't named, such as most elements' outer s, or in no orbital, as between the atoms. At the Fermi level it is so large that the named shells are a poor description. Most metals' empty p shells aren't projected on, so their neighbours' counts and shares take in part of that weight."]}, "run_times": {"this_property": ["Our DFT code, r²SCAN single point with density of states (20 atoms, 8×8×8 k-mesh, 14×14×14 k-mesh for the density of states): 4.9 min on 16 vCPUs (Intel Xeon)."]}}